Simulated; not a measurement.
{"formula": "Na2MnZr2Te6", "space_group": "C2/m", "property": "band gap", "method": {"name": "HSE06, without phonons or spin–orbit coupling", "program": "dft", "known_error": "In our tests on eight chalcogenides of divalent manganese, HSE06 missed the measured gap by 0.3 eV on average, and was about 1 eV too narrow in the one oxide."}, "notes": ["Whether the gap is direct is judged in the zone of the magnetic cell, which is twice as large as the crystal's primitive cell and folds its bands.", "Spin–orbit coupling, which is left out, may narrow this gap.", "In our tests on 257 tellurides, it took 0.2 eV off the gap in the median, and up to 0.6.", "HSE06 can hold up moments and open a false gap in a compound that is really a metal, as many with one d electron or a mixed valence are.", "HSE06 with spin–orbit coupling isn't set up here for magnets.", "The remaining notes are on the crystal's structure and ground state.", "The ground state's band edges weren't searched for again with spin–orbit coupling, so its gap with that may be too wide. The ground state's two gaps alone don't show whether spin–orbit coupling has inverted the bands.", "r²SCAN+rVV10 can choose the wrong magnetic order, or give one to a crystal that really has none."], "structure": {"cell": {"a": 7.146, "b": 12.432, "c": 7.848, "beta": 107.97}, "sites": [["Na", "4g", 0, 0.1663, 0], ["Mn", "2c", 0, 0, 0.5], ["Zr", "4h", 0, 0.3318, 0.5], ["Te", "4i", 0.2608, 0, 0.2775], ["Te", "8j", 0.2439, 0.1652, 0.7246]], "relaxed_in": "r²SCAN+rVV10", "starting_structure": "a calculated one from the Alexandria database"}, "values": {"band_gap_eV": 0.81, "gap_type": "indirect, but nearly direct", "least_direct_gap_eV": 0.83, "band_gap_with_spin_orbit_eV": null}, "ground_state": {"method": "r²SCAN+rVV10", "program": "dft", "energy_above_hull_meV_per_atom": 26, "band_gap_eV": 0.52, "band_gap_with_spin_orbit_eV": 0.22, "magnetic_order": "antiferromagnetic"}, "run_times": {"this_property": ["HSE06 single point with band energies, 2 runs (22 atoms, 12 k-points, bands at 8 k-points, spin-polarised): 47 to 90 s each on 32 vCPUs.", "PBEsol+U single point, 2 runs (22 atoms, 4 k-points, spin-polarised): 12 to 13 s each on 4 vCPUs (Intel Xeon).", "PBEsol+U search for the lowest filling of the orbitals (22 atoms, 4 k-points, spin-polarised, light settings): 16 s on 4 vCPUs (Intel Xeon).", "Together these used 76 vCPU-minutes."]}}